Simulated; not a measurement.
{"material": "amorphous Si₉₄Ta₆ oxide", "family": "silicate, aluminate and oxynitride glasses", "design": {"Al": 0, "Mg": 0, "Sr": 0, "La": 0, "Y": 0, "Sc": 0, "Ta": 6, "Ti": 0, "nitrogen": 0}, "nominal_atomic_percent": {"Si": 31.02, "Ta": 1.98, "O": 67.0}, "method": "A learned potential (a NEP fitted to r²SCAN) cooled 16 melts of about 400 atoms from 4134 K at 7 K/ps in LAMMPS. Anions were kept from pairing in the melts, and any percentage of N in the name is of the anions. The densities and neighbours are the potential's, at 300 K, over the 16 that stayed amorphous. The mean coordination counts the anions around a cation, which lie within 2.1 Å of Si and 2.6 Å of Ta. The neighbours are counted in the same way. The rest are means over small cells, which the potential quenched faster. r²SCAN in the DFT code relaxed the atoms without spin, in a cell whose volume the potential had set, and HSE06 was run on the result. A gap lies between a cell's highest filled and lowest empty levels at Γ, so tail and defect states count. The formation energy is from the elements' crystals and O₂ and N₂ molecules, with no correction. The quench is many orders of magnitude faster than any real melt's, and the glass has no hydrogen or pores, so a deposited film may be denser or lighter. This composition may crystallise or unmix when it is really melted.", "check_against_measurements": {"summary": "This method's density was compared with 56 measurements on bulk silicate, aluminate and oxynitride glasses, of which 23 were new after the potential's last refit. It was 4% low on average and 11% low at worst, in the only glass with Ta, and a change between two glasses was off by 3.7% (root mean square). Only one glass had Ti, and every one with nitrogen also had Mg, Sr, Sc, Y or La. The number density is the same quantity over the known mean mass, so it has the same errors. No deposited film was compared, and nor was any gap, formation energy or coordination number.", "properties": {"density": {"bar": "met", "least_change_taken_as_resolved": "8%"}, "number density": {"bar": "met", "least_change_taken_as_resolved": "8%"}}}, "density_g_per_cm3": {"mean": 2.472, "standard_error": 0.008}, "atoms_per_nm3": {"mean": 64.597, "standard_error": 0.214}, "mean_coordination": {"mean": 4.06, "standard_error": 0.003}, "formation_energy_ev_per_atom": {"mean": -2.911, "standard_error": 0.004}, "r2scan_gap_ev": {"mean": 4.608, "standard_error": 0.169}, "hse06_gap_ev": {"mean": 5.811, "standard_error": 0.182}, "each_glass_density_g_per_cm3": [2.525, 2.525, 2.44, 2.444, 2.482, 2.487, 2.463, 2.526, 2.442, 2.46, 2.508, 2.459, 2.451, 2.445, 2.434, 2.458], "neighbours": {"Si": {"O": {"number": 4.001, "distance_angstrom": 1.623}}, "Ta": {"O": {"number": 4.977, "distance_angstrom": 1.935}}}, "small_cells": {"asked": 6, "relaxed": 6, "with_hse06": 6, "whose_relaxation_ended_early": 0, "with_crystalline_order": 0}, "run_times": ["a learned potential's quench at 7 K/ps in LAMMPS, 4 melts to a run, 4 runs (400 atoms): 2,537 to 4,222 s each on 4 vCPUs (AMD EPYC).", "a learned potential's quench of 6 small cells in LAMMPS (79 atoms): 173 s on 4 vCPUs (AMD EPYC).", "r²SCAN relaxation, 6 runs (79 to 82 atoms): 18 to 71 s each on 16 vCPUs (AMD EPYC, Intel Xeon).", "r²SCAN single point, 6 runs (79 to 82 atoms): 4 to 13 s each on 16 vCPUs (AMD EPYC, Intel Xeon).", "HSE06 single point, 6 runs (79 to 82 atoms): 14 to 21 s each on 16 vCPUs (AMD EPYC)."]}